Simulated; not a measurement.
{"formula": "VMn2Al3", "space_group": "P4mm", "property": "relaxed structure and formation energy", "method": {"name": "r²SCAN", "program": "dft", "known_error": "On magnetic metals in our tests, it missed measured formation enthalpies by 0.08 eV per atom and volumes by 2% on average. Its competing phases and elements may have used any of our builds. Put on one zero, their energies agreed within 0.13 meV per atom in nine of ten, but about one magnetic run in fifty ended in another state."}, "notes": ["A learned potential took the relaxation's first steps, and DFT finished it. No distortion of lower symmetry was looked for, except any that an order of spins or orbitals brings, so the crystal may be unstable against one.", "The hull is built from a list of measured and predicted phases of these elements, in the same method. Most of those were relaxed by a learned potential and then loosely by DFT, which in a few left the potential's cell as it was.", "In our tests the cohesive energies of 22 transition metals missed by 0.4 eV per atom on average, and a compound carries its elements' errors in proportion.", "The states at the Fermi level are averaged over about 0.1 eV.", "A label such as Mn1 counts that element's sites, in the structure's order.", "The formation energy is relative to bcc V, antiferromagnetic δ-Mn (lower in r²SCAN than its usual form) and fcc Al.", "Our list of phases has no other structure of this formula, so none was compared.", "r²SCAN can give a metal moments that are too large, or that the real one lacks, and can choose the wrong order.", "r²SCAN's large moments on Mn made several metals' volumes over 5% too large in our tests."], "values": {"formation_energy_eV_per_atom": -0.265, "energy_above_hull_meV_per_atom": 75, "cohesive_energy_eV_per_atom": 3.92, "band_gap_eV": 0.0, "states_at_fermi_level_per_eV_per_atom": 0.39, "unenhanced_sommerfeld_coefficient_mJ_per_K2_per_mol_of_atoms": 0.92, "density_g_per_cm3": 4.74, "volume_Å3_per_atom": 14.12, "magnetic_order": "ferrimagnetic", "kind_of_order_is_decided_in_this_method": true, "net_moment_μB_per_formula_unit": 2.42, "dimensions_of_bonding": 3, "is_polar": true, "nearest_neighbours_Å": {"V–Mn": 2.55, "Mn–Al": 2.6}, "neighbours": {"V": "5 Mn (4 at 2.55 and 1 at 3.05 Å), 5 Al (4 at 2.70 and 1 at 2.71 Å) and 4 V at 3.12 Å", "Mn1": "9 Al (4 at 2.60, 4 at 2.67 and 1 at 2.94 Å) and 1 V at 3.05 Å", "Mn2": "4 V at 2.55 Å and 6 Al (4 at 2.64, 1 at 2.82 and 1 at 3.01 Å)", "Al1": "5 Mn (4 at 2.64 and 1 at 2.94 Å), 8 Al (4 at 2.71 and 4 at 3.12 Å) and 1 V at 2.71 Å", "Al2": "5 Mn (4 at 2.67 and 1 at 2.82 Å), 4 V at 2.70 Å and 5 Al (1 at 2.87 and 4 at 3.12 Å)", "Al3": "5 Mn (4 at 2.60 and 1 at 3.01 Å) and 5 Al (4 at 2.71 and 1 at 2.87 Å)"}, "shortest_distances_of_other_pairs_Å": {"Mn–Mn": 3.12}, "lowest_mixture_of_other_formulas": [{"formula": "MnAl", "space_group": "P4/mmm", "share_of_atoms": 0.333, "formation_energy_eV_per_atom": -0.324, "structure_is_from": "the Materials Project"}, {"formula": "VAl3", "space_group": "I4/mmm", "share_of_atoms": 0.333, "formation_energy_eV_per_atom": -0.336, "structure_is_from": "the Materials Project"}, {"formula": "Mn2VAl", "space_group": "Fm-3m", "share_of_atoms": 0.333, "formation_energy_eV_per_atom": -0.359, "structure_is_from": "the Materials Project"}], "energy_above_that_mixture_meV_per_atom": 75}, "structure": {"cell": {"a": 3.121, "c": 8.699}, "sites": [["V", "1a", 0, 0, 0], ["Mn", "1a", 0, 0, 0.3507], ["Mn", "1b", 0.5, 0.5, 0.8542], ["Al", "1a", 0, 0, 0.6884], ["Al", "1b", 0.5, 0.5, 0.178], ["Al", "1b", 0.5, 0.5, 0.5084]], "relaxed_in": "r²SCAN", "before_relaxation": {"source": "a calculated one from the Open Quantum Materials Database", "space_group": "P4mm", "cell": {"a": 3.003, "c": 8.631}, "sites": [["V", "1a", 0, 0, 0], ["Mn", "1a", 0, 0, 0.3485], ["Mn", "1b", 0.5, 0.5, 0.8592], ["Al", "1a", 0, 0, 0.6936], ["Al", "1b", 0.5, 0.5, 0.1863], ["Al", "1b", 0.5, 0.5, 0.499]]}}, "run_times": {"relaxation_and_ground_state": ["The learned potential PET-OMat, first guess at the structure, which DFT may not use (6 atoms): 9 s on 4 vCPUs (AMD EPYC).", "r²SCAN single point (6 atoms, 128 k-points, spin-polarised): 33 s on 4 vCPUs (AMD EPYC).", "r²SCAN relaxation, 3 runs (spin-polarised): from 18 s (6 atoms, 486 k-points, 8 steps) to 33 s (12 atoms, 243 k-points, 4 steps) on 16 vCPUs (AMD EPYC), summing to 76 s.", "r²SCAN single point, 14 runs (spin-polarised): from 8 s (6 atoms, 648 k-points, light settings) to 39 s (12 atoms, 243 k-points, light settings) on 4 vCPUs (AMD EPYC), summing to 4.0 min.", "r²SCAN single point, 7 runs (12 atoms, spin-polarised): from 13 s (300 k-points, light settings) to 19 s (400 k-points, light settings) on 16 vCPUs (AMD EPYC), summing to 1.8 min.", "r²SCAN single point with band energies (6 atoms, 968 k-points, bands at 247 k-points, spin-polarised): 11 s on 16 vCPUs (AMD EPYC).", "Together these used 71 vCPU-minutes."]}}